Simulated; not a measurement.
{"formula": "AgSb2S4", "space_group": "C2/c", "property": "electric field gradients and quadrupole couplings", "method": {"name": "r²SCAN", "program": "dft", "known_error": "In our tests on 74 crystals, 83 quadrupole couplings of various elements lay typically 10% from the measured ones, and within 25% four times in five, though small ones can be far off."}, "notes": ["The gradients are for atoms at rest. Vzz is the tensor's principal value of largest size. A coupling is the size of eQVzz/h, for the isotope's tabulated quadrupole moment Q (Stone, IAEA, INDC(NDS)-0833, 2021). A site's number counts its element's sites in the structure's order.", "Spin–orbit coupling is left out, which can move the gradients at and beside Sb. In our tests it moved some heavy elements' by next to nothing, and Bi's in Bi₂Se₃ by over half."], "caution": "Some of these results are doubtful; see the notes after them.", "values": {"sites": {"Ag": {"Vzz_1e21_V_per_m2": -1.12, "asymmetry": 0.66}, "Sb1": {"Vzz_1e21_V_per_m2": -1.72, "asymmetry": 0.56, "Vzz_axis": "at 30° to its shortest bond (to S)", "isotope": "121Sb", "quadrupole_coupling_size_MHz": 22.5, "highest_NQR_line_MHz": 6.41}, "Sb2": {"Vzz_1e21_V_per_m2": -3.87, "asymmetry": 0.16, "Vzz_axis": "at 13° to its shortest bond (to S)", "isotope": "121Sb", "quadrupole_coupling_size_MHz": 50.8, "highest_NQR_line_MHz": 15.2}, "Sb3": {"Vzz_1e21_V_per_m2": 1.88, "asymmetry": 0.82, "Vzz_axis": "at 89° to its shortest bond (to S)", "isotope": "121Sb", "quadrupole_coupling_size_MHz": 24.7, "highest_NQR_line_MHz": 6.73}, "Sb4": {"Vzz_1e21_V_per_m2": -3.75, "asymmetry": 0.99, "isotope": "121Sb", "quadrupole_coupling_size_MHz": 49.3, "highest_NQR_line_MHz": 13.1}, "S1": {"Vzz_1e21_V_per_m2": 6.42, "asymmetry": 0.21, "isotope": "33S", "quadrupole_coupling_size_MHz": 10.8, "highest_NQR_line_MHz": 5.42}, "S2": {"Vzz_1e21_V_per_m2": -3.34, "asymmetry": 0.84, "isotope": "33S", "quadrupole_coupling_size_MHz": 5.61, "highest_NQR_line_MHz": 3.12}, "S3": {"Vzz_1e21_V_per_m2": 6.37, "asymmetry": 0.66, "isotope": "33S", "quadrupole_coupling_size_MHz": 10.7, "highest_NQR_line_MHz": 5.72}, "S4": {"Vzz_1e21_V_per_m2": 8.94, "asymmetry": 0.78, "isotope": "33S", "quadrupole_coupling_size_MHz": 15.0, "highest_NQR_line_MHz": 8.22}}}, "structure": {"cell": {"a": 13.497, "b": 7.881, "c": 13.573, "beta": 108.96}, "sites": [["Ag", "8f", 0.1862, 0.2433, 0.3122], ["Sb", "4a", 0, 0, 0], ["Sb", "4b", 0, 0.5, 0], ["Sb", "4c", 0.25, 0.25, 0], ["Sb", "4e", 0, 0.7432, 0.25], ["S", "8f", 0.1161, 0.2635, 0.6172], ["S", "8f", 0.1171, 0.0242, 0.8679], ["S", "8f", 0.1161, 0.2635, 0.1167], ["S", "8f", 0.1255, 0.4925, 0.3928]], "relaxed_in": "r²SCAN", "starting_structure": "a calculated one from the Alexandria database"}, "ground_state": {"method": "r²SCAN", "program": "dft", "energy_above_hull_meV_per_atom": 81, "magnetic_order": "none"}, "notes_on_the_results": {"notes": ["By Löwdin's projections, Sb2's p orbital along the axis of Vzz holds 0.80 electrons, and the two across it 0.79 each on average; Sb3's p orbital along the axis of Vzz holds 0.75 electrons, and the two across it 0.76 each on average; Sb4's p orbital along the axis of Vzz holds 0.78 electrons, and the two across it 0.76 each on average. These counts move charge from anions to cations, so they compare only between sites with like neighbours, and to about 0.03 electron. In our tests an imbalance of under 0.2 electron followed the gradient poorly.", "At Ag, S1, S2, S3 and S4, a coarser mesh of k-points may change the gradient by up to a quarter, or by 0.04 × 10²¹ V/m² where it is small.", "Where the asymmetry is near 1, Vzz's sign and axis say little.", "The remaining notes are on the crystal's structure and ground state.", "The ground state's Fermi level lies about 0.6 eV below a gap of about 0.7 eV, with 4 holes between them for every 28 atoms."]}, "run_times": {"this_property": ["r²SCAN single point with electric field gradients, 2 runs (28 atoms): 21 s (81 k-points) and 27 s (192 k-points) on 16 vCPUs.", "r²SCAN single point (28 atoms, 192 k-points): 61 s on 16 vCPUs (AMD EPYC).", "Together these used 29 vCPU-minutes."]}}